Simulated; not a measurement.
{"material": "amorphous Ge₃₇Se₄₉Te₁₄", "family": "infrared chalcogenide glasses", "design": {"base": "Se", "second": "Ge", "second_percent": 37, "third": "Te", "third_percent": 14, "fourth": null, "fourth_percent": 0}, "nominal_atomic_percent": {"Ge": 37.0, "Se": 49.0, "Te": 14.0}, "method": "One cell of this glass, which learned potentials quenched from the melt and DFT then relaxed. One cell's values scatter about the glass's. The melts were cooled under a load, which was chosen to bring six trial glasses near their measured densities. So fast a quench leaves more disorder than a real glass has, and the composition may really crystallise or unmix. VASP then calculated the cells in r²SCAN+rVV10 at one k-point, without spin. A cell counts as relaxed if no force is over 0.15 eV/Å. A learned potential proposes how the ions follow a strain or a field, and directions in which it slides are pinned. That can leave one cell's modulus a fifth too high. The moduli are Voigt's averages, an upper bound. Neighbours are counted within 0.4 Å of the sum of their covalent radii but not across four-membered rings, and their means are over the atoms. The mean bond length averages each kind of bond's median. The formation energy is from the elements' crystals and molecules, whose runs had their own cutoff and k-meshes, with no correction. The electrons' responses are plain r²SCAN's. The spectrum is of independent electrons on a finer mesh, with the empty bands raised by HSE06's shift. Tauc's line is fitted where α is 100,000 to 400,000 per cm. The index is at 1550 nm, from that spectrum alone. The index leaves out the defects' absorption, below the Tauc gap or under 0.25 eV in r²SCAN. A nearly gapless cell's index can be a fifth from the others'.", "check_against_measurements": {"summary": "Against measurements on chalcogenide films and glasses, this method's mean error, and its root-mean-square error in a change, were: density 3% low and 4% (32 cases, and 1 with no value); Young's modulus 14% low and 20% (32 cases); index 7% high and 11% (18 cases); dielectric constant κ 4% high and 24% (8 cases, and 2 with no value); Tauc gap 22% low and 29% (27 cases). Over amorphous materials of all sorts, they were 1% high and 2% for 50 bond lengths, and 1% high and 13% for 53 coordination numbers. Between like materials the Tauc gap did no better than predicting no change. There were too few cases to judge dielectric constant κ. No formation energy or thermal conductivity was compared.", "properties": {"density": {"bar": "met", "least_change_taken_as_resolved": "10%"}, "Young's modulus": {"bar": "missed, with an error in a change of 20%, against a bar of 13% and 44% for predicting no change", "least_change_taken_as_resolved": "22%"}, "refractive index": {"bar": "missed, with an error in a change of 11%, against a bar of 3.5% and 22% for predicting no change", "least_change_taken_as_resolved": "13%"}, "mean bond length": {"bar": "missed, with an error in a change of 2.7% among films, against a bar of 2% and 22% for predicting no change", "least_change_taken_as_resolved": "4%"}, "mean coordination number": {"bar": "missed, with an error in a change of 13% (15% among films), against a bar of 10% and 69% for predicting no change", "least_change_taken_as_resolved": "17%"}}, "failed": {"Tauc gap, between like materials": "an error in a change of 29%, against a bar of 9% and 24% for predicting no change"}}, "atoms_in_the_cell": {"Ge": 37, "Se": 49, "Te": 14}, "density_g_per_cm3": 4.65, "youngs_modulus_gpa": 24.037, "mean_coordination": 2.74, "mean_bond_length_angstrom": 2.455, "formation_energy_ev_per_atom": -0.131, "static_dielectric_constant": 13.696, "refractive_index": 3.134, "tauc_gap_ev": 0.719, "bulk_modulus_gpa": 19.327, "shear_modulus_gpa": 9.297, "electronic_dielectric_constant": 8.935, "hse06_gap_between_levels_at_gamma_ev": 0.971, "failures": [], "structure_from_the_learned_potential": {"cubic_cell_side_angstrom": 14.35, "positions_angstrom": {"Ge": [[9.517, 2.717, 3.468], [7.213, 12.219, 11.725], [4.156, 8.938, 11.594], [10.451, 14.005, 13.779], [5.388, 4.198, 5.116], [3.555, 2.662, 14.006], [9.008, 11.951, 3.84], [12.944, 7.329, 0.462], [2.354, 3.342, 7.116], [4.669, 5.766, 6.992], [11.337, 0.245, 5.564], [12.795, 6.219, 8.815], [8.361, 10.176, 6.997], [13.205, 0.331, 12.282], [1.894, 12.313, 12.448], [0.963, 7.639, 3.339], [12.301, 6.438, 3.476], [2.234, 7.814, 1.164], [5.887, 8.293, 1.303], [8.137, 11.095, 0.84], [6.471, 1.046, 11.453], [11.592, 9.273, 8.51], [8.875, 4.757, 4.689], [2.975, 13.572, 3.11], [7.1, 2.308, 14.232], [3.532, 3.261, 10.33], [12.832, 3.918, 11.268], [7.98, 1.697, 6.417], [2.849, 10.211, 8.882], [14.122, 11.538, 10.194], [5.377, 8.104, 7.588], [10.386, 6.809, 12.183], [3.433, 10.011, 3.355], [2.496, 2.923, 3.461], [0.777, 0.151, 5.76], [4.069, 1.526, 6.414], [2.089, 0.617, 14.134]], "Se": [[13.202, 14.298, 7.085], [1.795, 9.172, 4.902], [2.399, 10.187, 1.197], [6.597, 14.337, 13.599], [2.679, 8.056, 9.752], [7.946, 7.07, 1.038], [13.631, 8.203, 7.844], [11.264, 12.718, 4.12], [11.724, 2.19, 4.252], [0.546, 13.775, 10.692], [3.804, 13.677, 0.963], [7.789, 1.234, 4.12], [3.5, 4.98, 3.654], [11.862, 5.412, 1.373], [0.018, 5.771, 4.452], [1.479, 2.716, 1.354], [7.263, 3.197, 12.004], [2.278, 5.7, 7.137], [6.053, 0.771, 7.491], [6.875, 5.463, 3.688], [9.765, 0.383, 7.342], [11.027, 4.597, 12.716], [4.194, 1.247, 3.962], [8.343, 3.999, 6.903], [5.291, 8.542, 3.588], [7.901, 13.127, 2.08], [2.676, 13.984, 7.057], [11.063, 0.346, 11.349], [7.841, 14.003, 10.144], [14.106, 5.839, 10.731], [7.449, 8.097, 6.357], [14.191, 2.489, 12.607], [0.838, 11.204, 8.062], [13.132, 8.651, 2.56], [10.671, 10.029, 6.451], [12.925, 13.452, 14.224], [4.453, 10.252, 7.116], [5.975, 10.343, 0.117], [4.196, 0.998, 10.734], [0.533, 10.295, 12.007], [1.486, 2.683, 9.185], [4.34, 12.011, 4.2], [0.793, 2.603, 5.294], [4.248, 6.836, 0.374], [5.368, 3.34, 1.112], [7.549, 12.021, 5.75], [11.675, 8.543, 13.233], [0.748, 7.03, 13.856], [12.698, 4.33, 7.439]], "Te": [[4.042, 11.632, 10.72], [9.272, 9.643, 2.674], [9.561, 11.431, 13.026], [8.119, 10.285, 9.694], [6.379, 8.077, 10.052], [11.648, 2.784, 9.251], [0.424, 13.442, 3.434], [10.308, 7.037, 9.474], [9.459, 2.824, 0.882], [10.384, 6.841, 5.151], [5.498, 4.61, 9.211], [11.55, 11.48, 9.919], [2.928, 4.634, 12.417], [7.835, 6.939, 12.81]]}}, "structure_relaxed_by_dft": {"cubic_cell_side_angstrom": 14.389, "positions_angstrom": {"Ge": [[9.51, 2.765, 3.456], [7.424, 12.172, 11.344], [3.881, 8.916, 11.725], [10.553, 14.098, 13.736], [5.371, 4.252, 5.222], [3.389, 2.458, 14.167], [8.946, 12.089, 3.709], [12.93, 7.111, 0.55], [2.461, 3.416, 7.156], [4.822, 5.839, 7.159], [11.306, 0.328, 5.522], [12.65, 6.438, 8.999], [8.529, 10.349, 6.878], [13.347, 0.409, 12.201], [2.079, 12.671, 12.144], [1.001, 7.629, 3.427], [12.374, 6.423, 3.676], [2.195, 7.788, 1.207], [5.896, 8.374, 1.276], [8.141, 11.173, 0.665], [6.472, 1.043, 11.435], [11.532, 9.342, 8.266], [8.86, 4.776, 4.707], [2.916, 13.684, 3.11], [7.009, 2.248, 14.303], [3.539, 3.186, 10.364], [12.999, 3.904, 11.368], [7.943, 1.647, 6.406], [2.865, 10.219, 8.86], [14.157, 11.567, 10.124], [5.61, 8.086, 8.032], [10.424, 6.193, 12.276], [3.45, 10.089, 3.374], [2.458, 3.059, 3.473], [0.705, 0.283, 5.747], [4.047, 1.57, 6.395], [1.997, 0.189, 14.039]], "Se": [[13.16, 14.381, 7.041], [1.848, 9.212, 4.928], [2.398, 10.178, 1.233], [6.559, 14.371, 13.582], [2.409, 8.159, 9.824], [8.009, 7.218, 1.189], [13.625, 8.267, 7.842], [11.163, 13.027, 3.862], [11.719, 2.343, 4.303], [0.554, 13.88, 10.502], [3.669, 13.361, 0.935], [7.802, 1.254, 4.09], [3.515, 5.08, 3.742], [12.174, 5.13, 1.689], [0.025, 5.973, 4.815], [1.44, 2.806, 1.4], [7.165, 3.227, 12.115], [2.424, 5.773, 7.309], [6.005, 0.684, 7.42], [6.84, 5.466, 3.736], [9.729, 0.331, 7.312], [11.53, 4.183, 13.194], [4.162, 1.346, 3.919], [8.371, 3.942, 6.921], [5.386, 8.708, 3.575], [7.789, 13.184, 1.922], [2.589, 14.079, 7.017], [11.171, 0.463, 11.347], [7.973, 14.218, 10.079], [14.103, 5.919, 10.823], [7.524, 8.182, 6.548], [0.202, 2.44, 12.42], [0.959, 11.282, 8.003], [13.16, 8.53, 2.578], [10.785, 10.183, 6.119], [13.04, 13.656, 14.203], [4.529, 10.054, 7.177], [6.027, 10.304, 14.28], [4.19, 0.898, 10.67], [0.689, 10.677, 12.16], [1.487, 2.731, 9.177], [4.192, 12.118, 4.319], [0.805, 2.738, 5.35], [4.242, 6.868, 0.402], [5.274, 3.194, 1.179], [7.52, 12.085, 5.612], [11.4, 8.123, 13.516], [0.707, 7.048, 13.908], [12.643, 4.521, 7.603]], "Te": [[4.131, 11.694, 10.661], [9.281, 9.769, 2.547], [9.679, 11.477, 12.948], [8.557, 10.483, 9.478], [6.162, 8.023, 10.595], [11.649, 2.931, 9.368], [0.36, 13.676, 3.397], [10.314, 7.434, 9.697], [9.391, 2.754, 0.874], [10.334, 6.895, 5.182], [5.552, 4.117, 9.03], [11.554, 11.527, 9.742], [3.11, 4.525, 12.516], [7.861, 6.272, 13.205]]}}, "run_times": ["melt and quench on a learned NEP in LAMMPS, and an anneal on PET-MAD-S 1.6, 6 runs (100 atoms): 724 to 750 s each on 4 vCPUs (Intel Xeon).", "r²SCAN+rVV10 relaxation in VASP, 6 runs (100 atoms): 567 to 2,124 s each on 16 vCPUs (AMD EPYC, Intel Xeon).", "r²SCAN response to a field in VASP, 4 runs (100 atoms): 1,152 to 2,953 s each on 16 vCPUs (AMD EPYC, Intel Xeon).", "r²SCAN+rVV10 force constants in VASP, 4 runs (100 atoms): 551 to 948 s each on 16 vCPUs (AMD EPYC, Intel Xeon).", "r²SCAN+rVV10 elastic constants in VASP, 6 runs (100 atoms): 858 to 1,275 s each on 16 vCPUs (AMD EPYC, Intel Xeon).", "HSE06 levels in VASP, 4 runs (100 atoms): 201 to 337 s each on 16 vCPUs (AMD EPYC, Intel Xeon).", "r²SCAN optical spectrum in VASP, 4 runs (100 atoms): 471 to 661 s each on 16 vCPUs (AMD EPYC, Intel Xeon)."]}